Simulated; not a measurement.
{"formula": "Ca3Cu7Ga2", "space_group": "R-3m", "property": "relaxed structure and formation energy", "method": {"name": "r²SCAN", "program": "dft", "known_error": "On alloys and other crystals with few anions or none in our tests, it missed measured formation enthalpies by 0.05 eV per atom and volumes by 1.5% on average. Its competing phases and elements may have used any of our builds. Put on one zero, their energies agreed within 0.13 meV per atom in nine of ten, but about one magnetic run in fifty ended in another state."}, "notes": ["A learned potential took the relaxation's first steps, and DFT finished it. No distortion of lower symmetry was looked for, except any that an order of spins or orbitals brings, so the crystal may be unstable against one.", "The hull is built from a list of measured and predicted phases of these elements, in the same method. Most of those were relaxed by a learned potential and then loosely by DFT, which in a few left the potential's cell as it was.", "In our tests the cohesive energies of 22 transition metals missed by 0.4 eV per atom on average, and a compound carries its elements' errors in proportion.", "The states at the Fermi level are averaged over about 0.1 eV.", "A label such as Ca1 counts that element's sites, in the structure's order.", "The formation energy is relative to fcc Ca, fcc Cu and α-Ga.", "Our list of phases has no other structure of this formula, so none was compared."], "values": {"formation_energy_eV_per_atom": -0.187, "energy_above_hull_meV_per_atom": 65, "cohesive_energy_eV_per_atom": 3.45, "band_gap_eV": 0.0, "states_at_fermi_level_per_eV_per_atom": 0.42, "unenhanced_sommerfeld_coefficient_mJ_per_K2_per_mol_of_atoms": 0.98, "density_g_per_cm3": 5.92, "volume_Å3_per_atom": 16.46, "magnetic_order": "none", "dimensions_of_bonding": 3, "is_polar": false, "nearest_neighbours_Å": {"Cu–Ga": 2.5, "Cu–Cu": 2.58, "Ca–Cu": 3.03, "Ca–Ga": 3.04}, "neighbours": {"Ca1": "6 Ga at 3.04 Å, 12 Cu at 3.32 Å and 2 Ca at 3.53 Å", "Ca2": "12 Cu (6 at 3.03, 3 at 3.09 and 3 at 3.11 Å) and 4 Ca (3 at 3.26 and 1 at 3.53 Å)", "Cu1": "6 Cu at 2.58 Å and 6 Ca at 3.09 Å [icosahedron]", "Cu2": "2 Ga at 2.50 and 2.56 Å, 5 Cu (3 at 2.58 and 2 at 2.68 Å) and 5 Ca (2 at 3.03, 1 at 3.11 and 2 at 3.32 Å) [icosahedron]", "Ga": "6 Cu (3 at 2.50 and 3 at 2.56 Å), 3 Ca at 3.04 Å and 3 Ga at 3.04 Å"}, "lowest_mixture_of_other_formulas": [{"formula": "CaCu5", "space_group": "P6/mmm", "share_of_atoms": 0.5, "formation_energy_eV_per_atom": -0.115, "structure_is_from": "the Materials Project"}, {"formula": "CaCuGa", "space_group": "Imm2", "share_of_atoms": 0.5, "formation_energy_eV_per_atom": -0.389, "structure_is_by_analogy": true}], "energy_above_that_mixture_meV_per_atom": 65}, "structure": {"cell": {"a": 5.259, "c": 24.736}, "sites": [["Ca", "3a", 0, 0, 0], ["Ca", "6c", 0, 0, 0.1426], ["Cu", "3b", 0, 0, 0.5], ["Cu", "18h", 0.1636, 0.8364, 0.415], ["Ga", "6c", 0, 0, 0.331]], "relaxed_in": "r²SCAN", "before_relaxation": {"source": "a calculated one from the Alexandria database", "space_group": "R-3m", "cell": {"a": 5.311, "c": 25.07}, "sites": [["Ca", "3a", 0, 0, 0], ["Ca", "6c", 0, 0, 0.1425], ["Cu", "3b", 0, 0, 0.5], ["Cu", "18h", 0.1642, 0.8358, 0.4155], ["Ga", "6c", 0, 0, 0.331]]}}, "notes_on_the_results": {"notes": ["No lower state came from starting with parallel spins."]}, "run_times": {"relaxation_and_ground_state": ["The learned potential PET-MAD, first guess at the structure, which DFT may not use (12 atoms): 9 s on 4 vCPUs (AMD EPYC).", "r²SCAN single point, 5 runs (12 atoms): from 15 s (196 k-points, light settings) to 39 s (500 k-points) on 4 vCPUs (Intel Xeon), summing to 2.4 min.", "r²SCAN relaxation, 2 runs (12 atoms): 12 s (500 k-points, 4 steps) and 13 s (196 k-points, 5 steps) on 16 vCPUs (Intel Xeon).", "r²SCAN single point with band energies (12 atoms, 256 k-points, bands at 150 k-points): 18 s on 16 vCPUs (Intel Xeon).", "Together these used 22 vCPU-minutes."]}}